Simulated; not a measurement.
{"formula": "La2Sc2Mg15", "space_group": "R-3m", "property": "electric field gradients and quadrupole couplings", "method": {"name": "r²SCAN", "program": "dft", "known_error": "In our tests on 74 crystals, none a known magnet or with a U, 83 quadrupole couplings lay typically 10% from the measured ones, but small ones can be far off, and in four salts with nearly degenerate d orbitals Fe's Mössbauer splittings were mostly 1.6 to 3 times too large."}, "notes": ["The gradients are for atoms at rest. Vzz is the tensor's principal value of largest size. A coupling is the size of eQVzz/h, for the isotope's tabulated quadrupole moment Q (Stone, IAEA, INDC(NDS)-0833, 2021). A site's number counts its element's sites in the structure's order.", "The gradients are those of the magnetic state, whose order, uneven filling of the orbitals or slight distortion can give a site a gradient or an asymmetry that the structure's symmetry forbids. Where it makes a site's atoms differ, the largest is given. An NQR line leaves out the hyperfine field of that order, which would split it.", "The remaining notes are on the crystal's structure and ground state.", "r²SCAN can give a metal moments that are too large, or that the real one lacks, and can choose the wrong order."], "caution": "Some of these results are doubtful; see the notes after them.", "structure": {"cell": {"a": 10.453, "c": 15.184}, "sites": [["La", "6c", 0, 0, 0.332], ["Sc", "6c", 0, 0, 0.0984], ["Mg", "9d", 0.5, 0, 0.5], ["Mg", "18f", 0.293, 0, 0], ["Mg", "18h", 0.1645, 0.8355, 0.4824]], "relaxed_in": "r²SCAN", "starting_structure": "a calculated one from the Alexandria database"}, "values": {"sites": {"La": {"Vzz_1e21_V_per_m2": 0.35, "asymmetry": 0.0, "isotope": "139La", "quadrupole_coupling_size_MHz": 1.76, "highest_NQR_line_MHz": 0.377}, "Sc": {"Vzz_1e21_V_per_m2": 0.27, "asymmetry": 0.0, "Vzz_axis": "along c (towards a neighbouring Sc)", "isotope": "45Sc", "quadrupole_coupling_size_MHz": 1.44, "highest_NQR_line_MHz": 0.308}, "Mg1": {"Vzz_1e21_V_per_m2": -0.7, "asymmetry": 0.23, "isotope": "25Mg", "quadrupole_coupling_size_MHz": 3.35, "highest_NQR_line_MHz": 0.993}, "Mg2": {"Vzz_1e21_V_per_m2": 0.25, "asymmetry": 0.34, "isotope": "25Mg", "quadrupole_coupling_size_MHz": 1.21, "highest_NQR_line_MHz": 0.357}, "Mg3": {"Vzz_1e21_V_per_m2": 0.35, "asymmetry": 0.13, "isotope": "25Mg", "quadrupole_coupling_size_MHz": 1.69, "highest_NQR_line_MHz": 0.504}}}, "ground_state": {"method": "r²SCAN", "program": "dft", "energy_above_hull_meV_per_atom": 40, "magnetic_order": "ferromagnetic", "kind_of_order_is_decided_in_this_method": false}, "notes_on_the_results": {"notes": ["At La, Mg1, Mg2 and Mg3, a coarser mesh of k-points may change the gradient by up to a quarter, or by 0.04 × 10²¹ V/m² where it is small.", "The remaining notes are on the crystal's structure and ground state.", "The magnetic order is undecided, since the lowest states are too close to rank with confidence."]}, "run_times": {"this_property": ["r²SCAN single point with electric field gradients, 2 runs (19 atoms, spin-polarised): 37 s (200 k-points) and 96 s (500 k-points) on 16 vCPUs (AMD EPYC)."]}}